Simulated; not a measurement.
{"formula": "ScZnAlSn", "space_group": "Pmmm", "property": "relaxed structure and formation energy", "method": {"name": "r²SCAN", "program": "dft", "known_error": "On alloys and other crystals with few anions or none in our tests, it missed measured formation enthalpies by 0.05 eV per atom and volumes by 1.5% on average. Its competing phases and elements may have used any of our builds. Put on one zero, their energies agreed within 0.13 meV per atom in nine of ten, but about one magnetic run in fifty ended in another state."}, "notes": ["A learned potential took the relaxation's first steps, and DFT finished it. No distortion of lower symmetry was looked for, except any that an order of spins or orbitals brings, so the crystal may be unstable against one.", "The values with spin–orbit coupling rest on a further run, with no atom moved. All the others leave it out.", "The hull is built from a list of measured and predicted phases of these elements, in the same method. Most of those were relaxed by a learned potential and then loosely by DFT, which in a few left the potential's cell as it was.", "In our tests the cohesive energies of 22 transition metals missed by 0.4 eV per atom on average, and a compound carries its elements' errors in proportion.", "The states at the Fermi level are averaged over about 0.1 eV.", "The formation energy is relative to hcp Sc (ferromagnetic in r²SCAN, unlike the real metal; the moments lower that metal by about 40 meV per Sc atom), hcp Zn, fcc Al and grey Sn.", "Our list of phases has no other structure of this formula, so none was compared.", "r²SCAN puts grey tin, the reference for Sn, about 0.1 eV per atom too far below white tin, the metal (against the real difference in Mehl et al., arXiv:2010.07168). So a metal's formation energy can be about 0.1 eV too high for each Sn atom, as our fit to measured intermetallics also finds, with a wide scatter. That changes its energy above the hull only where elemental Sn is a competing phase."], "values": {"formation_energy_eV_per_atom": -0.361, "energy_above_hull_meV_per_atom": 58, "cohesive_energy_eV_per_atom": 3.45, "band_gap_eV": 0.0, "states_at_fermi_level_per_eV_per_atom": 0.39, "unenhanced_sommerfeld_coefficient_mJ_per_K2_per_mol_of_atoms": 0.91, "density_g_per_cm3": 5.72, "volume_Å3_per_atom": 18.59, "magnetic_order": "none", "formation_energy_with_spin_orbit_eV_per_atom": -0.361, "band_gap_with_spin_orbit_eV": 0.0, "states_at_fermi_level_with_spin_orbit_per_eV_per_atom": 0.38, "dimensions_of_bonding": 3, "is_polar": false, "nearest_neighbours_Å": {"Sc–Al": 2.97, "Zn–Sn": 2.97}, "neighbours": {"Sc": "4 Al at 2.97 Å, 4 Sn at 2.97 Å and 4 Zn at 2.98 Å [cuboctahedron]", "Zn": "4 Sn at 2.97 Å, 4 Al at 2.97 Å and 4 Sc at 2.98 Å [cuboctahedron]", "Al": "4 Sc at 2.97 Å, 4 Zn at 2.97 Å and 4 Sn at 2.98 Å [cuboctahedron]", "Sn": "4 Zn at 2.97 Å, 4 Sc at 2.97 Å and 4 Al at 2.98 Å [cuboctahedron]"}, "lowest_mixture_of_other_formulas": [{"formula": "ScZnSn", "space_group": "P6_3/mmc", "share_of_atoms": 0.43, "formation_energy_eV_per_atom": -0.508, "structure_is_by_analogy": true}, {"formula": "Sc2ZnAl5", "space_group": "Pbam", "share_of_atoms": 0.4, "formation_energy_eV_per_atom": -0.47, "structure_is_by_analogy": true}, {"formula": "Sn", "share_of_atoms": 0.107}, {"formula": "Sc2Zn17", "space_group": "R-3m", "share_of_atoms": 0.063, "formation_energy_eV_per_atom": -0.212, "structure_is_by_analogy": true}], "energy_above_that_mixture_meV_per_atom": 58}, "structure": {"cell": {"a": 4.18, "b": 4.207, "c": 4.229}, "sites": [["Sc", "1a", 0, 0, 0], ["Zn", "1g", 0, 0.5, 0.5], ["Al", "1f", 0.5, 0.5, 0], ["Sn", "1d", 0.5, 0, 0.5]], "relaxed_in": "r²SCAN", "before_relaxation": {"source": "a calculated one from the Alexandria database", "space_group": "Pmmm", "cell": {"a": 4.179, "b": 4.244, "c": 4.294}, "sites": [["Sc", "1a", 0, 0, 0], ["Zn", "1g", 0, 0.5, 0.5], ["Al", "1f", 0.5, 0.5, 0], ["Sn", "1d", 0.5, 0, 0.5]]}}, "notes_on_the_results": {"notes": ["No lower state came from starting with parallel or opposed spins."]}, "run_times": {"relaxation_and_ground_state": ["The learned potential PET-MAD, first guess at the structure, which DFT may not use (4 atoms): 9 s on 4 vCPUs (Intel Xeon).", "r²SCAN single point, 9 runs: from 7 s (4 atoms, 128 k-points, spin-polarised) to 12 s (4 atoms, 432 k-points, spin-polarised, light settings) on 4 vCPUs (AMD EPYC), summing to 84 s.", "r²SCAN relaxation (4 atoms, 490 k-points, 4 steps): 11 s on 4 vCPUs (AMD EPYC).", "r²SCAN relaxation (4 atoms, 2,662 k-points, 6 steps): 13 s on 16 vCPUs (AMD EPYC).", "r²SCAN single point with band energies (4 atoms, 588 k-points, bands at 462 k-points): 12 s on 4 vCPUs (AMD EPYC).", "r²SCAN single point with density of states (4 atoms, 2,000 k-points): 21 s on 4 vCPUs (AMD EPYC).", "r²SCAN+SOC single point with density of states (4 atoms, 2,000 k-points): 21 s on 16 vCPUs (AMD EPYC).", "Together these used 18 vCPU-minutes."]}}